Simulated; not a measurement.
{"formula": "Rb3Ca2I2Cl5", "space_group": "I4/mmm", "property": "refractive index and optical absorption", "method": {"name": "r²SCAN+rVV10 by independent particles, moved to HSE06's gap, without excitons, local fields, phonons or spin–orbit coupling", "program": "dft", "known_error": "In our tests on 54 crystals with direct gaps over 1.2 eV, it missed the refractive index measured below the gap by 3% on average, while Abbe numbers were about a quarter too high, and absorption near the edge was often only half the measured."}, "notes": ["If p, d or f levels of I form a band edge, spin–orbit coupling mixes them, which can shrink the spread between polarisations.", "The onsets rest on HSE06's gap, which is too narrow in such halides, and leave out excitons, which lower a real edge and so take back part of that error. In our tests on five, that gap lay from 1.5 eV under the measured edge of absorption to 0.3 above it.", "The remaining notes are on the crystal's structure and ground state.", "The gap of a halide in r²SCAN+rVV10 is typically 25 to 35% too narrow, by our tests.", "With spin–orbit coupling a gap in r²SCAN+rVV10 is usually too narrow, so it needn't be nearer the real one than the gap without."], "caution": "Some of these results are doubtful; see the notes after them.", "structure": {"cell": {"a": 5.332, "c": 28.798}, "sites": [["Rb", "2a", 0, 0, 0], ["Rb", "4e", 0, 0, 0.1732], ["Ca", "4e", 0, 0, 0.407], ["I", "4e", 0, 0, 0.3], ["Cl", "2b", 0, 0, 0.5], ["Cl", "8g", 0, 0.5, 0.0897]], "relaxed_in": "r²SCAN+rVV10", "starting_structure": "a guess, made by putting other elements into another crystal's structure, and relaxing or resizing it with learned potentials"}, "values": {"refractive_index_at_long_wavelengths": 1.7, "electronic_permittivity": 2.89, "refractive_index_at_589_nm": 1.73, "refractive_index_at_589_nm_by_polarisation": {"across c": 1.72, "along c": 1.75}, "birefringence_at_long_wavelengths": 0.021, "birefringence_at_589_nm": 0.024, "abbe_number": 34, "onset_of_direct_absorption_at_1_per_μm_eV": 5.33, "onset_above_band_gap_eV": 0.06, "onset_of_direct_absorption_at_10_per_μm_eV": 5.97, "direct_absorption_at_589_nm_per_μm": 0, "efficiency_of_an_ideal_solar_cell_0.5_μm_thick_by_direct_absorption_percent": 0.0}, "ground_state": {"method": "r²SCAN+rVV10", "program": "dft", "energy_above_hull_meV_per_atom": 7, "magnetic_order": "none"}, "notes_on_the_results": {"notes": ["Every transition is moved up by 0.47 eV, which makes the least direct gap 5.27 eV, as in HSE06. That is also its band gap.", "The transition across r²SCAN+rVV10's least direct gap, at Γ, is allowed: its Kane energy 2|p|²/m is 2.85 eV, as a mean over polarisations (4.3 across c and 0.00 along c). That is summed over the 2 transitions within about 0.03 eV of the lowest.", "Some polarisation reaches 1 per μm at 5.30 eV, and at 5.61 eV all of them do, a spread of 0.31 eV. By axis, it is first reached at 5.30 eV across c and 5.61 eV along c.", "Up to 12 eV, the mean ε₂, smoothed by 0.1 eV, has peaks of 4.6 at 7.7 eV, 4.3 at 9.0 eV and 3.4 at 10.0 eV.", "Spin–orbit coupling, which is left out, narrows the least direct gap by 0.33 eV, and may move the onsets by as much."]}, "run_times": {"this_property": ["HSE06 single point with band energies (12 atoms, 25 k-points, bands at 4 k-points): 14 s on 16 vCPUs (AMD EPYC).", "r²SCAN+rVV10 single point with independent-particle optics (12 atoms, 49 k-points, 139 bands, k·p interpolation between the k-points): 55 s on 4 vCPUs (Intel Xeon).", "r²SCAN+rVV10 single point with independent-particle optics (12 atoms, 49 k-points, 1 k-point for the optics, 48 empty bands): 59 s on 4 vCPUs (Intel Xeon).", "Together these used 11 vCPU-minutes."]}}